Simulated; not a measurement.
{"material": "amorphous SiO₂/largely crystalline HfO₂ with an oxide layer of 75% Li and 25% V", "family": "dipole layers between amorphous silica and largely crystalline hafnia", "design": {"dopant": "V", "codopant": "Li", "share": 75}, "added_cations_1e14_per_cm2": {"Li": 5.44, "V": 1.81}, "method": "Learned potentials made this structure. NEP89 quenched the two films, and PET-MAD relaxed them, and then, with every mass set to 25 u, melted the middle of the stack at 5000 K, held it at 3200 K for 4.5 ps, cooled it to 1400 K in 9 ps and then to 100 K, and relaxed it. r²SCAN at 500 eV (PAW, Γ point, dipole correction) then relaxed it for up to 12 steps, towards 0.12 eV/Å. Atoms tagged 0 stayed where the potentials put them, and those tagged 2 moved as one body. The undoped stacks' and crystalline oxides' values were calculated beforehand in the DFT code, with the same PAW files. A threshold shift is the vacuum step of a blank, which is the same stack with a layer of HfO₂, less this stack's.", "check_against_measurements": "This method missed its check: for six elements, differences between mean shifts were 0.32 V off, where 0.25 was allowed and predicting no change gives 0.44. That supports a large change's direction, and not its size. The other quantities are unchecked. No measured shift was compared for Li. No measured shift was compared for V.", "limits": "There is no silicon channel, gate metal or fixed charge, and the layer was put at the interface by hand. The potentials have no explicit long-range electrostatics. PET-MAD's energies favour large dipoles more than r²SCAN's do, so it probably exaggerates differences between layers. The slab's free faces can set its gap. The melt's height is fixed by an assumed volume for each oxide, which the added thickness mostly repeats.", "note": "This is one small glass. Its step scatters from glass to glass by 0.6 to 1.2 V, depending on the layer, so only the mean of many is a prediction. A state's shares are as the DFT code divides it among the atoms, and another division would give other shares.", "zero_of_the_shifts": "The blank only adds HfO₂ to HfO₂, which should shift nothing, yet its vacuum step lies 0.26 ± 0.05 V from that of the stack with no layer, for an unknown cause. So the zero of these shifts is unsure by about that much, and those from the blank were mostly more negative than the measured ones.", "threshold_shift_of_all_cells_V": {"mean": -0.813, "standard_error": 0.087, "cells": 126, "mean_from_the_stack_with_no_layer": -0.547}, "r2SCAN": {"vacuum_step_hafnia_less_silica_eV": -0.467, "slab_gap_eV": 2.422, "highest_filled_state_shares": {"Si": 0.0, "O": 0.91, "Hf": 0.06, "Li": 0.03, "V": 0.01}, "lowest_empty_state_shares": {"Si": 0.02, "O": 0.27, "Hf": 0.02, "Li": 0.0, "V": 0.69}, "threshold_shift_V": -0.8, "largest_force_left_eV_per_angstrom": 0.534, "dopants": {"Li": {"effective_coordination_number": 3.31, "oxygen_bond_angstrom": 1.998, "share_of_its_oxygens_on_Si": 0.35, "share_of_its_oxygens_on_Hf": 0.7}, "V": {"effective_coordination_number": 3.74, "oxygen_bond_angstrom": 1.701, "share_of_its_oxygens_on_Si": 0.38, "share_of_its_oxygens_on_Hf": 0.38}}, "Si_O_Si_bridges": 44, "oxygens_on_one_Si": 8, "O_O_bonds": 0}, "structure_from_the_learned_potentials": {"cell_angstrom": [10.5, 10.5, 28.0], "elements": "Si O Si O O O O O O Si O O Si O O O Si O O O Si O O O Si O O O O O Si O Si Si Si Si Si Si O O O O O Si Si O O O Si O O Si O Si Si O O Si O Si O O O O Si O O O O O Si O O O O Hf O O O O Hf O O Hf O Hf Hf O O O O O Hf O Hf O Hf O Hf Hf Hf O Hf O Hf O Hf O Hf O O Hf O O Hf O Hf O O O O O O Hf Hf Hf Hf O O O O Hf O O O O O O O O O Hf O O O Li O Li V O V O O Li Li Li O O Li O", "tags": "1101011001111011100000001111101011110001110010010010100110011011100100011222211212221212111121121112121222112221121122111211122112222222111122121111111111111111", "positions_angstrom": [[5.724, 3.711, 14.59], [8.628, 0.333, 12.136], [9.562, 9.841, 6.459], [10.076, 8.288, 11.84], [8.583, 8.67, 5.851], [0.057, 5.96, 10.956], [1.813, 4.742, 12.286], [3.155, 3.699, 8.014], [9.185, 4.072, 5.754], [3.125, 5.277, 11.473], [2.369, 0.205, 9.918], [10.007, 3.852, 12.936], [8.106, 8.253, 9.465], [2.905, 9.26, 7.746], [3.996, 8.661, 10.219], [6.034, 3.233, 10.22], [2.679, 9.2, 9.398], [1.441, 1.63, 7.449], [7.373, 2.01, 5.933], [2.531, 6.176, 7.464], [7.741, 3.559, 6.385], [5.068, 5.57, 7.744], [2.299, 7.861, 5.523], [6.284, 1.317, 8.205], [1.259, 1.257, 10.47], [10.352, 0.496, 10.122], [9.638, 7.805, 9.274], [4.16, 4.097, 11.823], [5.596, 7.92, 12.263], [8.574, 0.166, 7.476], [4.055, 8.192, 11.794], [7.752, 3.458, 8.041], [6.809, 6.914, 11.92], [6.999, 2.498, 9.133], [5.749, 3.921, 11.679], [8.806, 0.498, 10.526], [7.122, 0.737, 6.948], [2.515, 6.272, 5.846], [0.587, 4.054, 7.469], [7.451, 7.276, 10.522], [3.376, 9.309, 12.73], [3.249, 5.496, 9.863], [2.121, 0.061, 5.545], [1.067, 1.28, 5.88], [9.46, 7.675, 13.226], [4.037, 5.784, 5.369], [10.129, 0.573, 5.546], [1.541, 8.142, 9.955], [3.575, 5.255, 8.298], [0.416, 9.106, 6.97], [6.241, 3.158, 13.04], [7.108, 8.424, 6.55], [10.347, 6.323, 13.569], [5.492, 5.781, 6.183], [1.964, 9.177, 6.42], [7.959, 9.771, 9.953], [1.781, 0.611, 14.463], [1.657, 3.068, 8.186], [7.347, 8.009, 8.109], [0.249, 5.18, 12.398], [6.424, 5.376, 11.734], [6.373, 9.893, 6.39], [3.339, 6.759, 12.066], [1.368, 2.716, 9.727], [0.15, 7.537, 10.495], [0.985, 2.749, 5.171], [1.237, 5.369, 5.298], [8.151, 1.885, 10.082], [6.233, 7.219, 5.917], [6.572, 4.59, 5.857], [0.334, 4.105, 5.869], [7.921, 7.089, 13.098], [7.15, 0.248, 14.358], [2.381, 8.147, 21.008], [0.618, 3.213, 22.823], [4.13, 7.033, 21.295], [5.875, 5.626, 20.809], [1.512, 8.394, 14.586], [7.58, 6.825, 19.169], [7.634, 0.406, 22.76], [6.031, 0.219, 18.68], [4.126, 3.217, 22.821], [0.624, 0.404, 22.766], [4.123, 1.782, 21.297], [0.624, 4.427, 18.706], [0.63, 7.03, 21.301], [9.43, 5.637, 18.545], [7.621, 3.216, 22.819], [5.902, 6.416, 17.124], [9.4, 4.262, 16.897], [0.643, 1.675, 19.189], [5.254, 5.231, 14.542], [9.372, 4.366, 22.396], [0.432, 9.726, 18.28], [5.978, 5.355, 18.759], [2.368, 0.37, 20.811], [9.451, 0.439, 18.683], [1.325, 1.62, 12.014], [7.763, 3.013, 17.304], [2.371, 4.365, 22.396], [2.202, 0.157, 18.685], [5.873, 2.898, 21.001], [0.793, 2.234, 13.825], [4.122, 5.657, 22.763], [0.619, 1.78, 21.294], [4.136, 8.465, 22.823], [7.39, 7.966, 17.357], [0.658, 6.867, 19.105], [5.874, 4.367, 22.39], [7.629, 8.466, 22.821], [5.88, 8.15, 21.0], [4.3, 7.972, 17.041], [5.757, 1.056, 16.928], [9.372, 5.626, 20.816], [2.319, 5.691, 18.587], [9.192, 7.047, 17.096], [9.382, 9.618, 22.392], [9.383, 8.148, 21.008], [4.162, 6.427, 19.165], [1.044, 3.465, 15.38], [5.642, 3.603, 17.828], [0.634, 8.463, 22.829], [7.956, 9.772, 18.05], [4.141, 2.388, 17.134], [0.758, 2.969, 17.348], [7.625, 1.782, 21.29], [5.882, 9.615, 22.391], [6.229, 8.414, 15.807], [4.161, 1.28, 19.071], [5.877, 0.373, 20.809], [7.62, 5.658, 22.768], [7.629, 7.033, 21.296], [4.126, 0.406, 22.765], [2.371, 2.894, 21.011], [9.378, 0.373, 20.805], [2.366, 5.622, 20.813], [9.452, 1.766, 17.183], [2.837, 3.927, 17.64], [4.46, 2.877, 15.207], [3.811, 9.364, 15.55], [0.624, 5.655, 22.773], [2.381, 9.615, 22.397], [7.811, 4.351, 18.811], [9.372, 2.9, 21.003], [9.501, 1.498, 14.345], [6.153, 6.783, 14.861], [2.274, 1.438, 17.127], [5.677, 10.19, 15.442], [2.575, 9.56, 14.344], [7.133, 3.396, 15.395], [8.646, 0.071, 13.837], [5.657, 8.815, 18.358], [9.304, 8.937, 14.242], [0.388, 8.038, 17.565], [3.547, 5.123, 15.586], [8.234, 3.058, 13.741], [3.097, 9.042, 18.189], [7.586, 1.604, 19.11], [10.172, 4.967, 15.292], [2.834, 6.557, 16.829]]}, "structure_after_r2SCAN": {"cell_angstrom": [10.5, 10.5, 28.0], "elements": "Si O Si O O O O O O Si O O Si O O O Si O O O Si O O O Si O O O O O Si O Si Si Si Si Si Si O O O O O Si Si O O O Si O O Si O Si Si O O Si O Si O O O O Si O O O O O Si O O O O Hf O O O O Hf O O Hf O Hf Hf O O O O O Hf O Hf O Hf O Hf Hf Hf O Hf O Hf O Hf O Hf O O Hf O O Hf O Hf O O O O O O Hf Hf Hf Hf O O O O Hf O O O O O O O O O Hf O O O Li O Li V O V O O Li Li Li O O Li O", "tags": "1101011001111011100000001111101011110001110010010010100110011011100100011222211212221212111121121112121222112221121122111211122112222222111122121111111111111111", "positions_angstrom": [[6.334, 3.985, 14.5], [8.934, 0.459, 12.115], [9.562, 9.841, 6.459], [10.173, 8.302, 11.688], [8.583, 8.67, 5.851], [0.279, 5.965, 10.84], [2.008, 4.712, 12.272], [3.155, 3.699, 8.014], [9.185, 4.072, 5.754], [3.343, 5.268, 11.488], [2.521, 0.245, 9.854], [10.234, 3.893, 12.813], [8.216, 8.246, 9.416], [2.905, 9.26, 7.746], [4.107, 8.674, 10.196], [6.123, 3.221, 10.219], [2.792, 9.223, 9.387], [1.441, 1.63, 7.449], [7.373, 2.01, 5.933], [2.531, 6.176, 7.464], [7.741, 3.559, 6.385], [5.068, 5.57, 7.744], [2.299, 7.861, 5.523], [6.284, 1.317, 8.205], [1.361, 1.239, 10.395], [10.476, 0.478, 9.985], [9.74, 7.781, 9.141], [4.359, 4.087, 11.901], [5.784, 8.02, 12.18], [8.574, 0.166, 7.476], [4.215, 8.221, 11.776], [7.752, 3.458, 8.041], [6.959, 6.952, 11.894], [7.051, 2.468, 9.13], [5.954, 3.963, 11.658], [8.957, 0.5, 10.492], [7.122, 0.737, 6.948], [2.515, 6.272, 5.846], [0.587, 4.054, 7.469], [7.682, 7.256, 10.516], [3.479, 9.289, 12.715], [3.36, 5.466, 9.878], [2.121, 0.061, 5.545], [1.067, 1.28, 5.88], [9.642, 7.722, 13.111], [4.037, 5.784, 5.369], [10.129, 0.573, 5.546], [1.653, 8.17, 9.9], [3.575, 5.255, 8.298], [0.416, 9.106, 6.97], [6.671, 3.304, 12.954], [7.108, 8.424, 6.55], [10.605, 6.415, 13.434], [5.492, 5.781, 6.183], [1.964, 9.177, 6.42], [8.104, 9.748, 9.971], [2.734, 1.151, 14.259], [1.657, 3.068, 8.186], [7.347, 8.009, 8.109], [0.444, 5.222, 12.293], [6.491, 5.464, 11.573], [6.373, 9.893, 6.39], [3.552, 6.755, 12.058], [1.396, 2.736, 9.724], [0.26, 7.539, 10.365], [0.985, 2.749, 5.171], [1.237, 5.369, 5.298], [8.237, 1.847, 10.019], [6.233, 7.219, 5.917], [6.572, 4.59, 5.857], [0.334, 4.105, 5.869], [8.11, 7.114, 13.059], [7.882, 0.665, 14.498], [3.117, 8.496, 20.827], [1.354, 3.562, 22.642], [4.866, 7.382, 21.113], [6.611, 5.975, 20.628], [1.857, 9.174, 15.088], [8.327, 7.194, 18.971], [8.37, 0.755, 22.578], [6.755, 0.532, 18.509], [4.862, 3.566, 22.64], [1.36, 0.753, 22.584], [4.859, 2.131, 21.115], [1.335, 4.79, 18.525], [1.366, 7.379, 21.12], [10.153, 6.019, 18.37], [8.357, 3.565, 22.638], [6.672, 6.72, 16.918], [10.067, 4.617, 16.767], [1.352, 2.03, 19.013], [5.889, 5.509, 14.38], [10.108, 4.715, 22.215], [1.162, 10.073, 18.08], [6.717, 5.711, 18.589], [3.104, 0.719, 20.63], [10.183, 0.775, 18.497], [1.481, 1.548, 11.932], [8.475, 3.364, 17.183], [3.108, 4.714, 22.215], [2.909, 0.498, 18.521], [6.609, 3.246, 20.82], [1.419, 2.537, 13.652], [4.858, 6.006, 22.581], [1.356, 2.128, 21.113], [4.872, 8.814, 22.642], [8.133, 8.321, 17.162], [1.387, 7.234, 18.902], [6.611, 4.716, 22.209], [8.365, 8.815, 22.64], [6.616, 8.499, 20.818], [5.052, 8.294, 16.882], [6.376, 1.339, 16.78], [10.109, 5.975, 20.634], [3.027, 6.063, 18.413], [9.915, 7.378, 16.861], [10.119, 9.967, 22.211], [10.119, 8.496, 20.826], [4.895, 6.806, 18.958], [1.607, 3.805, 15.192], [6.357, 3.953, 17.689], [1.37, 8.812, 22.647], [8.677, 10.138, 17.829], [4.83, 2.732, 17.061], [1.456, 3.321, 17.184], [8.361, 2.131, 21.109], [6.618, 9.964, 22.21], [6.883, 8.738, 15.646], [4.881, 1.646, 18.937], [6.613, 0.722, 20.628], [8.357, 6.007, 22.587], [8.365, 7.382, 21.114], [4.862, 0.755, 22.583], [3.107, 3.243, 20.83], [10.114, 0.722, 20.623], [3.102, 5.97, 20.632], [10.166, 2.12, 17.011], [3.53, 4.309, 17.432], [5.072, 3.198, 15.136], [4.488, 9.66, 15.332], [1.36, 6.004, 22.592], [3.117, 9.964, 22.215], [8.529, 4.707, 18.684], [10.108, 3.249, 20.821], [10.34, 1.462, 14.254], [6.874, 6.964, 14.875], [2.969, 1.79, 16.979], [6.29, 10.522, 15.306], [3.094, 9.951, 14.377], [7.772, 3.675, 15.244], [9.247, 0.217, 13.803], [6.424, 9.117, 18.202], [9.626, 8.972, 14.132], [1.21, 8.451, 17.076], [4.208, 5.382, 15.55], [8.672, 3.104, 13.598], [3.889, 9.457, 17.979], [8.303, 1.949, 18.917], [10.754, 5.328, 15.209], [3.55, 6.922, 16.647]]}, "run_times": ["melt and quench of 2 cells with the learned potential PET-MAD, 64 runs (160 atoms): 2,052 to 5,844 s each on 4 vCPUs (AMD EPYC, Intel Xeon).", "r²SCAN relaxation, 127 runs (160 atoms): 99 to 671 s each on 16 vCPUs (AMD EPYC, Intel Xeon).", "HSE06 single point, 4 runs (160 atoms): 463 to 882 s each on 16 vCPUs (AMD EPYC, Intel Xeon)."]}